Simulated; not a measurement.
{"kind": "the pinning of a ferroelectric domain wall by a point defect", "material": "BaTiO₃", "phase": "the tetragonal perovskite (P4mm), whose non-polar parent is cubic", "condition": "a bulk crystal with a and b held at SrTiO₃'s measured lattice constant (doi:10.1007/s002690000103) and c relaxed, as in an epitaxial film", "wall": "180° wall on (100)", "defect": "K in place of Ba, with a charge of −1", "site": "at (0, 0, 0) of the non-polar parent's cell", "method": "Plane-wave PAW DFT at 0 K, with no applied field and no zero-point energy, in our DFT code, whose builds are named with the runs below. The main method is r²SCAN+rVV10, on whose forces the structures were relaxed. The periodic cell has 180 sites and two walls, and is 35 Å long. Its vectors are held at the clean cell's, midway through a step. The defect repeats every 7.8 Å along the wall, one to 65 Å², and every energy is for that area. A uniform background balances its charge, with no correction. Its images make a charged sheet, whose field can attract a wall that is more polarisable than a domain. One wall was put at 4 places, 3.9 Å apart. At each, the defect began on its own site, wherever the switching had carried that, and its diffusion wasn't searched. Deep in a domain the defect lies 11.7 Å or more from either wall. Each time DFT relaxed it, the learned potential PET-MAD then relaxed 11 shaken copies, and DFT tried the lowest other forms that it found, and those from the wall's other places, if any. A wall's stated distance leaves out any slide or lean of under a fifth of a step. At its lowest place, the host's moves and any empty site count from a clean cell whose wall lies only about there, which can shift them by 0.1 Å or more. A climbing elastic band joins each place to the next. It began on the clean wall's path, and on another too where PET-MAD found a lower one from other orders of the moving rows. The wall was held flat, so that all the rows of atoms in one plane reverse together, and PET-MAD proposed the band's steps. A wall that moves row by row meets lower barriers. The values in r²SCAN, PBEsol, LDA and HSE06 are single points on the main method's structures, which tend to agree better than separate relaxations would. In one test such points' barriers in the LDA and HSE06 changed by 15 mJ/m² with the cell's length, or about a fifth of a typical 180° wall's. Our DFT code's energies are on a shifted 3×3×1 k-mesh, where the relaxations and the images of the bands had 2×2×1, at a cutoff of 540 eV (510 in HSE06). Its search for lower electronic states was on for each of those points, which were closed shells, without spin.", "numerical_checks": "For 55 cases in AlN, GaN and ZnO, a cell of 1.5 or 2 times the area, with longer columns, changed 54 bindings by 0.012 eV on average (7% of their mean size, and 0.15 eV at most, though some under 0.04 eV rose by half or more), and one by 0.22 eV, or 46% (GaN's N vacancy with a charge of +3, which took another form in the wider cell). But the barrier through the defect, less the clean wall's, fell in 46 of the 47 that have one, on average by about 100% of its mean size, and in nine enough to change its sign. For three defects in PbTiO₃, at 2.25 times the area, those two changes were 27% and 87%. For six at HfO₂'s Pbca wall, at twice the area, they were 7% and 104%, and for a charged vacancy the second changed sign. At another of HfO₂'s (010) walls three bindings fell by 8 to 38%, most for a charged vacancy that had held the wall partway through a step. So barriers, and such bindings, hold only for the cell that is named. Other walls of fluorites, and the niobates, hadn't been compared so. In 16 cases VASP's bindings on the same structures differed by 4% on average. Three times as many shaken copies changed none of 15 defects in AlN, HfO₂ and PbTiO₃ by over 1 meV, but shakes can miss a lower form altogether. Only fluorites can have had such starts, and the method says if they did. ", "series": ["The 180° wall on (100), in BaTiO₃, a bulk crystal with a and b held at SrTiO₃'s measured lattice constant (doi:10.1007/s002690000103) and c relaxed, as in an epitaxial film, with a defect at (0, 0, 0) of the non-polar parent's cell, in a supercell of 180 sites, changing the defect"], "lab_check": "No measured barrier or binding energy was found, nor any directly measured wall energy, so those are unchecked. The check on walls' widths was missed. In the main method PbTiO₃'s 90° wall has a width 2ξ of 3.5 Å, against 10 to 15 Å imaged at room temperature (65 to 77% less), and its energy of 70 mJ/m² is 40% above an estimate from those images (both as quoted in arXiv:cond-mat/0109257). Its 180° wall on SrTiO₃'s lattice goes from −90% to +90% in 1.4 cells, against 2 to 3 (arXiv:2209.01912). BaTiO₃'s 90° wall couldn't be compared, since its unstrained tetragonal phase is unstable at 0 K. PbTiO₃'s c/a is 1.086 in the main method and 1.167 in plain r²SCAN, against 1.064 at room temperature (2 and 10% more; doi:10.1107/S2052520616005114). Fe paired with an oxygen vacancy pins walls more than Nb does, as the hardening of PZT suggests (PMC5458888).", "frame": "The wall lies in the xy plane, with the domain A above it and B below, and a step moves it upwards, so that B grows. From the non-polar parent, A's cations are shifted against its anions towards +x, and B's towards −x, and at a 90° wall both towards +z as well. A row is a line of atoms along x.", "meanings": "The binding energy is how far the lowest of the wall's places lies below the defect deep in the domain that it prefers. It's about zero or negative for a defect that repels the wall. The highest climb is the largest rise from any place to a later one as the wall passes, where steps beyond those calculated are taken to have the clean barrier.", "binding_energy_eV": {"r²SCAN+rVV10": 0.0, "r²SCAN": 0.0, "PBEsol": 0.001, "LDA": 0.002, "HSE06": 0.001}, "energy_deep_in_B_less_that_deep_in_A_eV": {"r²SCAN+rVV10": 0.0, "r²SCAN": 0.0, "PBEsol": 0.0, "LDA": 0.0, "HSE06": 0.0}, "clean_wall's_barrier_eV": {"r²SCAN+rVV10": 0.321, "r²SCAN": 0.337, "PBEsol": 0.335, "LDA": 0.378, "HSE06": 0.435}, "barrier_of_the_step_through_the_defect_upwards_and_downwards_eV": {"r²SCAN+rVV10": [0.368, 0.366], "r²SCAN": [0.384, 0.382], "PBEsol": [0.381, 0.378], "LDA": [0.425, 0.421], "HSE06": [0.491, 0.487]}, "highest_climb_to_pass_the_defect_upwards_and_downwards_eV": {"r²SCAN+rVV10": [0.368, 0.369], "r²SCAN": [0.384, 0.385], "PBEsol": [0.381, 0.381], "LDA": [0.425, 0.425], "HSE06": [0.491, 0.491]}, "agreement": "Every method puts the defect's binding energy to the wall within 0.02 of zero. The methods agree on the sign of the barrier of the step through the defect, as the mean of its two directions, less the clean wall's, and span 19% of the largest value. The methods agree on the sign of the highest climb to pass the defect, in the harder direction, less the clean wall's barrier, and span 18% of the largest value.", "as_the_wall_passes": {"states": ["defect deep in A", "wall 3.9 Å below the defect", "top of band 1", "wall 0.0 Å above the defect", "top of band 2", "wall 3.9 Å above the defect", "top of band 3", "wall 7.8 Å above the defect", "defect deep in B"], "energies_eV": {"r²SCAN+rVV10": [0.0, 0.002, 0.368, 0.0, 0.368, 0.002, 0.313, 0.0, 0.0], "r²SCAN": [0.0, 0.002, 0.384, 0.0, 0.384, 0.002, 0.329, 0.0, 0.0], "PBEsol": [0.0, 0.002, 0.379, -0.002, 0.379, 0.002, 0.328, -0.001, 0.0], "LDA": [0.0, 0.002, 0.423, -0.002, 0.423, 0.002, 0.37, -0.001, 0.0], "HSE06": [0.0, 0.003, 0.489, -0.001, 0.49, 0.003, 0.425, -0.001, 0.0]}}, "in_r²SCAN+rVV10": {"clean_wall_energy_mJ_per_m2": 18, "single_domain": {"lattice_Å": {"a": 3.905, "c": 4.159}, "tensile_stress_GPa": {"a": -4.9, "c": 0.0}, "change_of_polarisation_as_the_wall_passes_by_Berry_phases_µC_per_cm2": 86.8}, "deep_in_A": {"K in place of Ba": {"distances_to_the_nearest_counter_ions_Å": [2.77, 2.77, 2.77, 2.77, 2.78, 2.79], "Bader_charge": 0.83}, "furthest_move_of_a_host_atom": "Ti, by 0.06 Å"}, "deep_in_B": {"K in place of Ba": {"distances_to_the_nearest_counter_ions_Å": [2.77, 2.77, 2.77, 2.77, 2.78, 2.79], "Bader_charge": 0.83}, "furthest_move_of_a_host_atom": "Ti, by 0.06 Å"}, "at_the_lowest_of_the_wall's_places": {"K in place of Ba": {"distances_to_the_nearest_counter_ions_Å": [2.77, 2.77, 2.77, 2.77, 2.79, 2.79], "Bader_charge": 0.83}, "furthest_move_of_a_host_atom": "Ti, by 0.05 Å"}}, "from_the_last_filled_level_to_the_first_empty_one_on_the_k-mesh_deep_in_A_deep_in_B_and_at_the_lowest_place_eV": {"r²SCAN+rVV10": [2.5, 2.5, 2.5], "HSE06": [3.59, 3.58, 3.59], "with_the_walls_and_no_defect": {"r²SCAN+rVV10": 2.52, "HSE06": 3.63}}, "structure_in_r²SCAN+rVV10": {"about": "The atoms within 3.9 Å of the defect at the lowest of the wall's places, in Å from it.", "atoms": ["K 0.000 0.000 0.000", "O 0.178 -1.955 -1.956", "O 0.178 1.955 -1.956", "O 0.180 -1.955 1.956", "O 0.180 1.956 1.956", "O -1.975 1.965 0.000", "O -1.975 -1.966 0.000", "O -1.980 0.000 1.973", "O -1.982 0.000 -1.973", "O 2.215 -1.963 0.000", "O 2.210 0.001 -1.969", "O 2.215 1.965 0.000", "O 2.213 0.001 1.969", "Ti 1.983 -1.936 -1.919", "Ti 1.986 1.935 1.919", "Ti 1.984 1.937 -1.920", "Ti 1.985 -1.938 1.919", "Ti -2.120 -1.938 1.921", "Ti -2.121 1.938 1.922", "Ti -2.123 1.938 -1.922", "Ti -2.123 -1.938 -1.922", "Ba 0.013 0.000 -3.875", "Ba 0.018 0.000 3.875"]}, "run_times": ["r²SCAN+rVV10 relaxation of the unit cell in our DFT code, with starts or steps proposed by the learned potential PET-MAD, and its Berry phases, 2 runs (5 atoms): 30 to 33 s each on 8 vCPUs (AMD EPYC).", "r²SCAN+rVV10 relaxations and elastic bands of a clean wall in our DFT code, with starts or steps proposed by the learned potential PET-MAD (45 atoms): 736 s on 8 vCPUs (AMD EPYC).", "r²SCAN+rVV10 single points in our DFT code, with a search for lower electronic states (45 atoms): 212 s on 8 vCPUs (AMD EPYC).", "r²SCAN+rVV10 relaxations and elastic bands of the clean wall in the defect's cell, in our DFT code, with starts or steps proposed by the learned potential PET-MAD (180 atoms): 3,442 s on 16 vCPUs (AMD EPYC).", "r²SCAN+rVV10 relaxations of the defect with the wall at one place, in our DFT code, with starts or steps proposed by the learned potential PET-MAD, 6 runs (180 atoms): 282 to 604 s each on 16 vCPUs (AMD EPYC, Intel Xeon).", "r²SCAN+rVV10 relaxations in our DFT code, where the defect's forms at the wall's places differed, from each other's: 5 s on 16 vCPUs (AMD EPYC).", "r²SCAN+rVV10 elastic bands of one step of the wall, in our DFT code, with starts or steps proposed by the learned potential PET-MAD, 3 runs (180 atoms): 765 to 2,027 s each on 16 vCPUs (AMD EPYC, Intel Xeon).", "r²SCAN+rVV10 single points in our DFT code, with a search for lower electronic states, 2 runs (180 atoms): 2,652 to 3,406 s each on 16 vCPUs (Intel Xeon, Intel Xeon 6975P-C).", "r²SCAN single points in our DFT code, with a search for lower electronic states, 2 runs (180 atoms): 2,576 to 3,177 s each on 16 vCPUs (Intel Xeon, Intel Xeon 6975P-C).", "PBEsol single points in our DFT code, with a search for lower electronic states, 2 runs (180 atoms): 1,082 to 1,127 s each on 16 vCPUs (AMD EPYC 9755, Intel Xeon).", "LDA single points in our DFT code, with a search for lower electronic states, 2 runs (180 atoms): 327 to 985 s each on 16 vCPUs (AMD EPYC, Intel Xeon 6975P-C).", "HSE06 single points in our DFT code, with a search for lower electronic states, 2 runs (180 atoms): 205 to 360 s each on one H100."]}